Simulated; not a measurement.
{"formula": "SnWO4", "space_group": "Pnna", "property": "lattice thermal conductivity", "of": {"temperature_K": 300}, "method": {"name": "harmonic phonons by finite displacements in r²SCAN", "program": "Our DFT code for the forces and phonopy 4.13 for the interpolation, with our own scripts for the force constants and sums", "known_error": "In our tests of r²SCAN, 11 of 136 crystals with a measured structure had an imaginary mode, and in 7 crystals whose lowest mode was at 20i to 73i cm⁻¹, VASP's lay within 9 cm⁻¹ of it."}, "notes": ["The values leave out spin–orbit coupling.", "The remaining notes are on the crystal's structure and ground state.", "The gap in r²SCAN is typically 20 to 30% too narrow, by our tests."], "structure": {"cell": {"a": 5.629, "b": 11.713, "c": 5.018}, "sites": [["Sn", "4c", 0.25, 0, 0.2132], ["W", "4d", 0.6616, 0.25, 0.25], ["O", "8e", 0.0965, 0.1049, 0.8988], ["O", "8e", 0.1311, 0.7036, 0.999]], "relaxed_in": "r²SCAN", "starting_structure": "a measured one from the Crystallography Open Database"}, "values": {"conductivity_W_per_m_K": null}, "ground_state": {"method": "r²SCAN", "program": "our DFT code", "energy_above_hull_meV_per_atom": 2, "magnetic_order": "none"}, "notes_on_the_results": {"notes": ["No conductivity was calculated, since the Boltzmann equation needs every phonon to be real.", "There are imaginary modes at 1 of the 8 wavevectors that were calculated. The lowest calculated mode is 10i cm⁻¹ at Γ. It has 85% of its kinetic energy on Sn and 12% on O, and moves the atoms mostly along a. Sn moves furthest. So the crystal would probably distort at 0 K, unless zero-point motion prevents it. Heat can make such a structure stable, which harmonic phonons can't show."]}, "run_times": {"this_property": ["Our DFT code, r²SCAN single point (24 atoms, 64 k-points): 22 s on 4 vCPUs (AMD EPYC).", "Our DFT code, r²SCAN single point, 85 runs: from 12 s (24 atoms, 64 k-points) to 62 s (48 atoms, 32 k-points) on 16 vCPUs, summing to 38 min.", "Our DFT code, r²SCAN DFPT permittivity and Born charges with their ground state (24 atoms, 48 k-points, further k-points of its own for the field's response): 60 s on 16 vCPUs (AMD EPYC).", "phonopy, phonon spectrum and thermal properties from given force constants (24 atoms): 4 s on 4 vCPUs (AMD EPYC).", "phonopy, phonon density of states from given force constants (24 atoms): 2 s on 4 vCPUs (AMD EPYC).", "Together these used 11 vCPU-hours."]}}